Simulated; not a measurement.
{"formula": "InSCl", "space_group": "P2_1/c", "property": "band gap", "method": {"name": "HSE06, without phonons or spin–orbit coupling, but for the values that name the coupling", "program": "dft", "known_error": "In our tests on 150 semiconductors to which it gave 1 to 4 eV, HSE06 missed the measured gap by 0.3 eV on average, and was up to about 1 eV too narrow in ionic ones."}, "caution": "The crystal's structure or ground state is in some doubt; see the notes after the results.", "structure": {"cell": {"a": 6.441, "b": 7.345, "c": 6.714, "beta": 112.4}, "sites": [["In", "4e", 0.0274, 0.1265, 0.2319], ["S", "4e", 0.2346, 0.122, 0.9741], ["Cl", "4e", 0.256, 0.6225, 0.0156]], "relaxed_in": "r²SCAN+rVV10", "starting_structure": "a calculated one from the Alexandria database"}, "values": {"band_gap_eV": 3.44, "gap_type": "direct", "valence_top_at": "Γ", "conduction_bottom_at": "Γ", "least_direct_gap_eV": 3.44, "band_gap_with_spin_orbit_eV": 3.44}, "ground_state": {"method": "r²SCAN+rVV10", "program": "dft", "energy_above_hull_meV_per_atom": 0, "band_gap_eV": 2.84, "magnetic_order": "none"}, "notes_on_the_results": {"notes": ["Spin–orbit coupling doesn't change the gap in r²SCAN on this structure, and so is taken not to change HSE06's.", "The remaining notes are on the crystal's structure and ground state.", "Learned potentials relaxed some other structures of this formula and put them higher, and DFT didn't calculate them, so one may still be lower."]}, "run_times": {"this_property": ["HSE06 single point with band energies (12 atoms, 45 k-points, bands at 8 k-points): 16 s on 16 vCPUs (AMD EPYC).", "r²SCAN single point, 2 runs (12 atoms): 12 s (45 k-points) and 35 s (150 k-points) on 4 vCPUs (Intel Xeon).", "r²SCAN single point with band energies (12 atoms, 45 k-points, bands at 98 k-points): 11 s on 16 vCPUs (Intel Xeon).", "r²SCAN single point with band energies (12 atoms, 45 k-points, bands at 5 k-points): 9 s on 4 vCPUs (Intel Xeon).", "r²SCAN+SOC single point with band energies (12 atoms, 45 k-points, with a search for the band edges over many further k-points): 30 s on 16 vCPUs (Intel Xeon).", "Together these used 19 vCPU-minutes.", "Of these, the runs added for a study of the band edges with spin–orbit coupling (methods run: r²SCAN, r²SCAN+SOC) used 15 vCPU-minutes.", "A calculation may also rest on runs that weren't added for it."]}}